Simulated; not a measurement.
{"formula": "Sc2Te5O13", "space_group": "P-1", "property": "phonon spectrum", "method": {"name": "harmonic phonons by finite displacements in r²SCAN+rVV10", "program": "The DFT code for the forces and phonopy 4.13 for the interpolation, with our own scripts for the force constants and sums", "known_error": "In our tests of r²SCAN on insulators without moments, the highest optical frequency at Γ, without any longitudinal shift, was typically 1.3% from the measured one (91 crystals) and the entropy at 298 K 1.2% (62), with nine in ten within about 6 and 4%, but one soft polar mode was 30% too low."}, "notes": ["The force constants are from frozen waves at 8 distinct wavevectors, on a superlattice that is at least 13 Å across.", "The LO–TO splitting is from Born charges and ε∞ found by perturbation theory with r²SCAN.", "The optical frequencies at Γ are without the shift of the longitudinal modes.", "The sums over the modes are given whether or not the crystal survives to each temperature, and leave out anharmonicity and thermal expansion.", "An instability between the calculated wavevectors could be missed, as could a weak one to a uniform strain.", "The Debye temperature is that of a Debye spectrum with the same mean frequency, and can lie far from the usual one, which rests on the sound waves.", "The dispersion's lines are in the reciprocal axes of the conventional cell, and run from Γ up to the wave that doubles the primitive cell. A point with * is interpolated, which is least sure for the lowest branches, and can make a real mode imaginary. At ζ = 0 the longitudinal modes have their shift for that direction. Only the lowest and the highest modes are listed, and … stands for the rest.", "Wavevectors q are in the reciprocal axes of the conventional cell.", "The values leave out spin–orbit coupling.", "The remaining notes are on the crystal's structure and ground state.", "The gap in r²SCAN+rVV10 is typically 20 to 30% too narrow, by our tests."], "structure": {"cell": {"a": 6.598, "b": 8.531, "c": 10.371, "alpha": 86.46, "beta": 86.27, "gamma": 74.06}, "sites": [["Sc", "2i", 0.0105, 0.2548, 0.2463], ["Sc", "2i", 0.4478, 0.9563, 0.8093], ["Te", "2i", 0.1432, 0.86, 0.0991], ["Te", "2i", 0.1648, 0.2983, 0.6374], ["Te", "2i", 0.2657, 0.8984, 0.478], ["Te", "2i", 0.2888, 0.3813, 0.9745], ["Te", "2i", 0.4545, 0.4114, 0.2992], ["O", "2i", 0.0256, 0.8543, 0.5666], ["O", "2i", 0.0471, 0.3286, 0.0509], ["O", "2i", 0.0673, 0.7721, 0.2827], ["O", "2i", 0.0785, 0.5126, 0.6962], ["O", "2i", 0.1422, 0.0022, 0.9111], ["O", "2i", 0.2301, 0.0171, 0.1844], ["O", "2i", 0.3051, 0.7309, 0.7784], ["O", "2i", 0.3192, 0.2444, 0.2915], ["O", "2i", 0.3367, 0.0072, 0.6148], ["O", "2i", 0.3543, 0.2178, 0.7703], ["O", "2i", 0.3504, 0.4932, 0.1171], ["O", "2i", 0.449, 0.6854, 0.5193], ["O", "2i", 0.4794, 0.1763, 0.0152]], "relaxed_in": "r²SCAN+rVV10", "starting_structure": "a calculated one from the Materials Project"}, "values": {"has_imaginary_modes": false, "highest_frequency_cm-1": 838, "optical_frequencies_at_gamma_cm-1": [59, 61, 64, 70, 72, 72, 84, 88, 92, 98, 101, 110, 112, 117, 118, 124, 129, 134, 136, 139, 145, 153, 157, 157, 162, 163, 172, 175, 176, 178, 183, 186, 192, 193, 197, 209, 216, 216, 218, 221, 226, 233, 242, 244, 246, 247, 255, 256, 262, 265, 268, 269, 274, 284, 286, 290, 292, 295, 299, 304, 311, 313, 315, 324, 327, 334, 335, 341, 350, 355, 357, 359, 362, 366, 371, 375, 386, 392, 394, 404, 414, 417, 426, 432, 439, 445, 448, 457, 459, 487, 488, 533, 562, 587, 604, 611, 620, 638, 639, 642, 650, 652, 662, 684, 684, 686, 712, 719, 727, 733, 739, 745, 768, 773, 776, 808, 814], "highest_longitudinal_frequency_at_gamma_cm-1": 838, "frequencies_at_zone_boundary_cm-1": {"q = (0, 0, 1/2)": [34, 38, 39, 48, 52, 56, 60, 71, 76, 85, 93, 93, 98, 100, 107, 111, 116, 122, 126, 127, 135, 138, 140, 145, 150, 153, 157, 162, 169, 170, 176, 176, 180, 182, 187, 190, 197, 203, 208, 209, 215, 220, 222, 226, 236, 242, 245, 246, 250, 254, 258, 260, 264, 266, 274, 283, 286, 287, 292, 294, 295, 302, 307, 311, 319, 324, 324, 330, 331, 339, 342, 353, 356, 357, 363, 364, 371, 374, 381, 390, 395, 406, 408, 413, 424, 427, 440, 443, 447, 452, 464, 476, 488, 488, 543, 569, 591, 604, 609, 627, 637, 638, 643, 647, 655, 660, 683, 687, 704, 706, 719, 731, 731, 744, 767, 771, 778, 785, 811, 815], "q = (0, 1/2, 0)": [37, 42, 49, 53, 66, 68, 70, 76, 78, 80, 91, 91, 94, 96, 100, 106, 107, 123, 123, 129, 130, 139, 140, 148, 149, 155, 158, 164, 166, 171, 174, 178, 182, 189, 193, 193, 197, 198, 205, 206, 212, 219, 220, 224, 227, 234, 239, 247, 250, 256, 257, 264, 266, 267, 278, 281, 281, 292, 294, 297, 301, 304, 306, 311, 313, 323, 326, 330, 332, 337, 343, 348, 350, 357, 364, 368, 376, 381, 381, 385, 391, 393, 407, 411, 420, 427, 438, 441, 452, 454, 461, 461, 490, 494, 536, 558, 602, 609, 615, 623, 631, 638, 644, 653, 665, 681, 685, 692, 705, 717, 726, 734, 741, 746, 748, 755, 767, 772, 818, 836], "q = (0, 1/2, 1/2)": [44, 47, 48, 61, 67, 69, 72, 74, 75, 75, 80, 90, 96, 97, 103, 106, 109, 114, 122, 129, 136, 140, 142, 145, 148, 153, 163, 168, 169, 170, 172, 175, 176, 186, 193, 194, 198, 202, 203, 204, 209, 217, 221, 225, 234, 238, 243, 244, 250, 251, 255, 261, 264, 273, 274, 283, 285, 287, 289, 294, 300, 307, 312, 313, 317, 318, 327, 328, 329, 340, 343, 348, 350, 360, 363, 373, 374, 378, 380, 386, 392, 400, 406, 410, 418, 434, 438, 443, 450, 450, 457, 464, 489, 493, 541, 556, 596, 610, 614, 627, 632, 639, 642, 650, 666, 678, 686, 693, 698, 712, 727, 737, 741, 745, 748, 757, 771, 771, 824, 826], "q = (1/2, 1/2, 0)": [47, 54, 59, 70, 71, 76, 80, 84, 88, 89, 95, 101, 105, 108, 110, 114, 116, 119, 123, 127, 134, 136, 136, 137, 138, 155, 162, 162, 173, 175, 177, 178, 182, 187, 188, 189, 190, 194, 205, 210, 218, 219, 224, 226, 229, 232, 238, 243, 244, 251, 251, 256, 260, 269, 271, 271, 281, 286, 289, 296, 299, 300, 304, 312, 318, 320, 320, 331, 338, 343, 347, 347, 354, 355, 365, 370, 371, 375, 376, 379, 392, 406, 411, 411, 415, 421, 421, 427, 434, 452, 456, 464, 502, 504, 546, 550, 588, 614, 623, 628, 639, 643, 649, 652, 667, 669, 684, 699, 711, 726, 730, 735, 748, 751, 758, 763, 775, 783, 800, 810], "q = (1/2, 1/2, 1/2)": [49, 54, 65, 67, 73, 74, 78, 81, 84, 92, 96, 102, 103, 107, 111, 113, 117, 120, 122, 124, 128, 134, 138, 142, 150, 152, 153, 166, 167, 177, 177, 180, 182, 185, 188, 189, 191, 196, 202, 208, 218, 220, 224, 226, 229, 234, 241, 242, 248, 249, 252, 255, 260, 267, 271, 277, 280, 281, 292, 293, 301, 302, 307, 311, 314, 318, 328, 330, 334, 340, 346, 347, 357, 359, 360, 371, 375, 375, 381, 383, 391, 399, 409, 414, 415, 420, 422, 431, 434, 444, 456, 464, 503, 503, 535, 558, 590, 616, 624, 629, 631, 648, 649, 651, 662, 672, 691, 696, 712, 719, 727, 741, 742, 749, 764, 765, 772, 785, 802, 809], "q = (1/2, 0, 0)": [52, 62, 63, 73, 74, 77, 81, 82, 85, 91, 94, 96, 99, 100, 111, 116, 117, 123, 124, 128, 135, 136, 139, 144, 146, 148, 158, 164, 170, 172, 173, 175, 180, 182, 187, 196, 200, 201, 202, 209, 217, 220, 221, 224, 229, 231, 238, 239, 249, 252, 256, 258, 263, 266, 268, 269, 276, 284, 285, 289, 290, 300, 304, 316, 317, 323, 324, 330, 337, 346, 346, 347, 354, 357, 364, 367, 372, 375, 388, 388, 391, 400, 409, 413, 414, 418, 422, 427, 442, 450, 459, 459, 502, 503, 544, 553, 591, 618, 623, 634, 636, 641, 655, 658, 660, 665, 680, 690, 722, 724, 727, 740, 743, 751, 754, 762, 776, 785, 798, 814], "q = (1/2, 0, 1/2)": [58, 61, 63, 70, 70, 79, 80, 80, 84, 95, 96, 97, 100, 101, 108, 109, 118, 121, 128, 131, 133, 137, 142, 144, 145, 150, 156, 163, 168, 171, 174, 177, 178, 186, 188, 193, 197, 199, 210, 212, 214, 221, 222, 224, 228, 238, 238, 238, 247, 251, 252, 253, 260, 263, 272, 273, 278, 279, 286, 290, 295, 298, 300, 316, 320, 323, 325, 330, 336, 343, 347, 353, 358, 359, 366, 367, 373, 378, 383, 383, 393, 402, 405, 413, 413, 420, 426, 430, 439, 443, 454, 461, 502, 503, 545, 555, 590, 616, 621, 637, 638, 641, 655, 655, 662, 663, 684, 686, 711, 722, 730, 735, 745, 753, 757, 764, 774, 784, 802, 812]}, "dispersion_cm-1": {"(ζ, 0, 0)": {"ζ = 0": [0, 0, 0, 59, 62, 64, 70, 72, 73, 85, 88, 95, 98, 102, 110, 113, 117, "…", 769, 773, 785, 808, 817], "ζ = 1/4*": [32, 38, 60, 66, 68, 71, 73, 77, 80, 90, 93, 98, 102, 105, 106, "…", 767, 775, 784, 804, 816], "ζ = 1/2": [52, 62, 63, 73, 74, 77, 81, 82, 85, 91, 94, 96, 99, 100, 111, "…", 762, 776, 785, 798, 814]}, "(0, ζ, 0)": {"ζ = 0": [0, 0, 0, 59, 61, 64, 70, 72, 73, 84, 88, 92, 98, 101, 110, 113, 117, "…", 769, 773, 782, 808, 836], "ζ = 1/4*": [24, 25, 45, 56, 62, 63, 69, 72, 75, 84, 87, 89, 96, 104, 107, "…", 763, 770, 776, 814, 836], "ζ = 1/2": [37, 42, 49, 53, 66, 68, 70, 76, 77, 80, 91, 91, 94, 96, 100, "…", 755, 767, 772, 818, 836]}, "(0, 0, ζ)": {"ζ = 0": [0, 0, 0, 59, 62, 64, 70, 72, 74, 84, 88, 93, 98, 102, 110, 113, 117, "…", 767, 773, 773, 788, 808, 817], "ζ = 1/4*": [18, 23, 32, 53, 57, 60, 66, 71, 78, 84, 88, 95, 98, 101, 108, "…", 770, 776, 787, 809, 817], "ζ = 1/2": [34, 38, 39, 48, 52, 56, 60, 71, 76, 85, 93, 93, 98, 100, 107, "…", 771, 778, 785, 811, 815]}}, "density_of_states": {"bin_width_cm-1": 50, "percent_of_modes": [1, 9, 10, 10, 10, 10, 9, 8, 7, 3, 1, 2, 5, 4, 5, 3, 2]}, "mean_frequency_cm-1": 343, "mean_frequency_by_element_cm-1": {"Sc": 264, "Te": 185, "O": 416}, "debye_temperature_of_the_mean_frequency_K": 658, "widest_gap_cm-1": 29, "branch_groups": [{"branches": 94, "range_cm-1": [0, 504], "kinetic_energy_percent": {"O": 57, "Te": 30, "Sc": 13}}, {"branches": 2, "range_cm-1": [533, 569], "kinetic_energy_percent": {"O": 91}}, {"branches": 22, "range_cm-1": [587, 791], "kinetic_energy_percent": {"O": 93}}, {"branches": 2, "range_cm-1": [798, 838], "kinetic_energy_percent": {"O": 93}}], "zero_point_energy_meV_per_atom": 63.7, "vibrational_free_energy_meV_per_atom": {"50 K": 63, "100 K": 62, "200 K": 51, "298 K": 33, "600 K": -60, "1000 K": -238}, "vibrational_entropy_J_per_K_mol_atoms": {"50 K": 1.8, "100 K": 5.8, "200 K": 14.3, "298 K": 21.3, "600 K": 36.4, "1000 K": 48.6}, "isochoric_heat_capacity_J_per_K_mol_atoms": {"50 K": 3.5, "100 K": 8.7, "200 K": 15.8, "298 K": 19.4, "600 K": 23.2, "1000 K": 24.3}, "isochoric_specific_heat_at_298_K_J_per_g_K": 0.414, "mean_on_site_force_constant_N_per_m": {"Sc": 215, "Te": 432, "O": 204}, "rms_displacement_along_one_axis_at_298_K_Å": {"Sc": 0.08, "Te": 0.079, "O": 0.102}, "rms_displacement_along_one_axis_at_0_K_Å": {"Sc": 0.043, "Te": 0.034, "O": 0.06}, "rms_displacement_by_axis_at_298_K_Å": {"Sc": {"a": 0.074, "b": 0.086, "c": 0.084}, "Te": {"a": 0.08, "b": 0.077, "c": 0.079}, "O": {"a": 0.105, "b": 0.102, "c": 0.101}}}, "ground_state": {"method": "r²SCAN+rVV10", "program": "dft", "energy_above_hull_meV_per_atom": 0, "magnetic_order": "none"}, "notes_on_the_results": {"notes": ["The zone's boundary is listed only where a wave doubles the cell. The softest mode there has 69% of its kinetic energy on Te and 21% on O, and moves the atoms mostly along b."]}, "run_times": {"this_property": ["r²SCAN+rVV10 single point, 541 runs: from 17 s (40 atoms, 32 k-points) to 2.7 min (80 atoms, 16 k-points) on 16 vCPUs, summing to 6.3 h.", "r²SCAN DFPT permittivity and Born charges with their ground state (40 atoms, 18 k-points, further k-points of its own for the field's response): 37 s on 16 vCPUs (AMD EPYC).", "phonopy, phonon spectrum and thermal properties from given force constants (40 atoms): 17 s on 4 vCPUs (AMD EPYC).", "phonopy, phonon density of states from given force constants (40 atoms): 6 s on 4 vCPUs (AMD EPYC).", "phonopy, phonon dispersion from given force constants (40 atoms): 2 s on 4 vCPUs (AMD EPYC).", "Together these used 101 vCPU-hours."]}}